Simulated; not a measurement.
{"formula": "Rb2NaPaTe4", "space_group": "P2/m", "property": "refractive index and optical absorption", "method": {"name": "r²SCAN+rVV10 by independent particles, moved to HSE06's gap, without excitons, local fields, phonons or spin–orbit coupling", "program": "dft", "known_error": "In our tests on 54 crystals with direct gaps over 1.2 eV, it missed the refractive index measured below the gap by 3% on average, while Abbe numbers were about a quarter too high, and absorption near the edge was often only half the measured."}, "notes": ["If p, d or f levels of Pa and Te form a band edge, spin–orbit coupling mixes them, which can brighten a weak or forbidden transition, though not one that parity forbids, and can shrink the spread between polarisations. r²SCAN+rVV10 misplaces the f levels of Pa, so the transitions from or to them are unreliable.", "The onsets share the error of HSE06's gap. In our three tests on gaps that end in an empty f level, HSE06 without spin–orbit coupling lay 0 to 1.1 eV above the measured optical gap.", "Coordinates of k are in the reciprocal axes of the conventional cell.", "The remaining notes are on the crystal's structure and ground state.", "Few compounds of Pa have been made, so a missing competing phase is likelier than usual.", "Without spin–orbit coupling, a narrow gap in r²SCAN+rVV10 of a compound of Sb, Te, Hg or Tl can be too wide as well as too narrow.", "With spin–orbit coupling a gap in r²SCAN+rVV10 is usually too narrow, so it needn't be nearer the real one than the gap without."], "caution": "Some of these results are doubtful; see the notes after them.", "values": {"refractive_index_at_long_wavelengths": 2.46, "electronic_permittivity": 6.07, "refractive_index_at_589_nm": 2.78, "refractive_index_at_589_nm_by_polarisation": {"along b": 2.71, "at 41° from c": 2.62, "at 24° from a": 3.05}, "birefringence_at_long_wavelengths": 0.286, "birefringence_at_589_nm": 0.426, "abbe_number": null, "onset_of_direct_absorption_at_1_per_μm_eV": 1.83, "onset_above_band_gap_eV": 0.2, "onset_of_direct_absorption_at_10_per_μm_eV": 2.06, "direct_absorption_at_589_nm_per_μm": 9.5, "efficiency_of_an_ideal_solar_cell_0.5_μm_thick_by_direct_absorption_percent": 23.5}, "structure": {"cell": {"a": 7.904, "b": 4.607, "c": 8.699, "beta": 107.23}, "sites": [["Rb", "1a", 0, 0, 0], ["Rb", "1e", 0.5, 0.5, 0], ["Na", "1f", 0, 0.5, 0.5], ["Pa", "1g", 0.5, 0, 0.5], ["Te", "2m", 0.2601, 0, 0.7005], ["Te", "2n", 0.2829, 0.5, 0.302]], "relaxed_in": "r²SCAN+rVV10", "starting_structure": "a calculated one from the Alexandria database"}, "ground_state": {"method": "r²SCAN+rVV10", "program": "dft", "energy_above_hull_meV_per_atom": 6, "magnetic_order": "none"}, "notes_on_the_results": {"notes": ["Every transition is moved up by 0.68 eV, which makes the least direct gap 1.75 eV, as in HSE06. The band gap in HSE06 is 1.63 eV, and without phonons nothing is absorbed between the two.", "The transition across r²SCAN+rVV10's least direct gap, at the zone-boundary point k = (0.5, 0.5, 0), is weak: its Kane energy 2|p|²/m is 0.02 eV, as a mean over polarisations. That is summed over the 2 transitions within about 0.03 eV of the lowest. The first transition at that point whose mean Kane energy is 1 eV or more lies 2.76 eV higher.", "Some polarisation reaches 1 per μm at 1.80 eV, and at 1.99 eV all of them do, a spread of 0.19 eV. The first polarisation lies along a and the last at 36° from c, 70° apart.", "Up to 9 eV, the mean ε₂, smoothed by 0.1 eV, has peaks of 4.8 at 2.6 eV, 7.6 at 4.2 eV, 5.4 at 6.0 eV and 5.9 at 7.2 eV.", "Light of 589 nm lies above the direct gap, so the index there is the real part of a complex one, which we haven't tested and which can change fast with the wavelength. The mean index rises by 0.0339 from 656 to 486 nm, for an Abbe number of 52.2, which doesn't count, since the crystal absorbs at or near those wavelengths.", "Sunlight (AM1.5G) offers 24.6 mA/cm² above the band gap of 1.63 eV, of which a film 500 nm thick on a mirror, with no reflection at its front, absorbs 19.3 by direct transitions. With only the radiative loss of a perfect absorber with that gap, a film's efficiency would be 23.5%.", "Spin–orbit coupling, which is left out, narrows the least direct gap by 0.18 eV, and may move the onsets by as much. The absorption at 589 nm could then be much stronger."]}, "run_times": {"this_property": ["HSE06 single point with band energies (8 atoms, 50 k-points, bands at 8 k-points): 5.4 min on 16 vCPUs (Intel Xeon).", "r²SCAN+rVV10 single point with independent-particle optics (8 atoms, 120 k-points, 60-point k-mesh for the optics, 116 bands, k·p interpolation between the k-points): 57 s on 4 vCPUs (AMD EPYC).", "r²SCAN+rVV10 single point with independent-particle optics (8 atoms, 120 k-points, 1 k-point for the optics, 27 empty bands): 41 s on 4 vCPUs (AMD EPYC).", "Together these used 92 vCPU-minutes."]}}